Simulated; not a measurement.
{"formula": "CdBeS2", "space_group": "Pna2_1", "property": "relaxed structure and formation energy", "method": {"name": "r²SCAN", "program": "dft", "known_error": "On compounds other than oxides and halides in our tests, it missed measured formation enthalpies by 0.06 eV per atom and volumes by 1.6% on average. Its competing phases and elements may have used one too. Put on one zero, their energies agreed within 0.13 meV per atom in nine of ten, but about one magnetic run in fifty ended in another state."}, "notes": ["A learned potential took the relaxation's first steps, and DFT finished it. No distortion of lower symmetry was looked for, except any that an order of spins or orbitals brings, so the crystal may be unstable against one.", "The hull is built from a list of measured and predicted phases of these elements, in the same method. Most of those were relaxed by a learned potential and then loosely by DFT, which in a few left the potential's cell as it was.", "A label such as S1 counts that element's sites, in the structure's order.", "The formation energy is relative to hcp Cd, hcp Be and orthorhombic S₈.", "The gap in r²SCAN is typically 20 to 30% too narrow, by our tests."], "structure": {"cell": {"a": 6.443, "b": 7.657, "c": 6.196}, "sites": [["Cd", "4a", 0.0892, 0.1223, 0], ["Be", "4a", 0.0707, 0.6257, 0.0008], ["S", "4a", 0.0502, 0.596, 0.6592], ["S", "4a", 0.1111, 0.1543, 0.5927]], "relaxed_in": "r²SCAN", "before_relaxation": {"source": "a calculated one from the Alexandria database", "space_group": "Pna2_1", "cell": {"a": 6.472, "b": 7.685, "c": 6.225}, "sites": [["Cd", "4a", 0.0893, 0.1222, 0], ["Be", "4a", 0.0694, 0.6258, 0.0014], ["S", "4a", 0.0497, 0.595, 0.6608], ["S", "4a", 0.1129, 0.1552, 0.5919]]}}, "values": {"formation_energy_eV_per_atom": -0.985, "energy_above_hull_meV_per_atom": 31, "cohesive_energy_eV_per_atom": 3.68, "band_gap_eV": 3.04, "gap_is_direct": true, "least_direct_gap_eV": 3.04, "density_g_per_cm3": 4.03, "volume_Å3_per_atom": 19.11, "magnetic_order": "none", "dimensions_of_bonding": 3, "is_polar": true, "nearest_neighbours_Å": {"Be–S": 2.11, "Cd–S": 2.53}, "neighbours": {"Cd": "4 S (1 at 2.53, 2 at 2.54 and 1 at 2.55 Å) [CdS₄ tetrahedron, angles 104 to 116°]", "Be": "4 S (1 at 2.11, 2 at 2.13 and 1 at 2.14 Å) [BeS₄ tetrahedron]", "S1": "2 Be at 2.11 and 2.13 Å (125° apart) and 2 Cd at 2.53 and 2.54 Å", "S2": "2 Be at 2.13 and 2.14 Å (122° apart) and 2 Cd at 2.54 and 2.55 Å"}, "shortest_distances_of_other_pairs_Å": {"Cd–Be": 3.64, "Be–Be": 3.74, "Cd–Cd": 3.77}, "lowest_mixture_of_other_formulas": [{"formula": "BeS", "space_group": "F-43m", "share_of_atoms": 0.5, "formation_energy_eV_per_atom": -1.222, "structure_is_from": "the Materials Project"}, {"formula": "CdS", "space_group": "P6_3mc", "share_of_atoms": 0.5, "formation_energy_eV_per_atom": -0.81, "structure_is_from": "the Materials Project"}], "energy_above_that_mixture_meV_per_atom": 31}, "notes_on_the_results": {"notes": ["Through its 4 S, Cd shares corners with 4 Cd (Cd–S–Cd 96 to 97°) and 8 Be. Through its 4 S, Be shares corners with 8 Cd and 4 Be (Be–S–Be 122 to 125°).", "Another structure of this formula, one built by analogy in space group P-4m2, lies 64 meV per atom above the crystal.", "No moments survive from a start with parallel spins.", "The band gap is direct, at Γ."]}, "run_times": {"relaxation_and_ground_state": ["The learned potential PET-MAD, first guess at the structure, which DFT may not use (16 atoms): 13 s on 4 vCPUs (Intel Xeon).", "r²SCAN single point, 2 runs (16 atoms): 12 s (36 k-points, spin-polarised) and 23 s (120 k-points) on 4 vCPUs.", "r²SCAN relaxation (16 atoms, 36 k-points, 5 steps): 28 s on 4 vCPUs (Intel Xeon).", "r²SCAN single point with band energies (16 atoms, 36 k-points, bands at 55 k-points): 15 s on 16 vCPUs (AMD EPYC).", "r²SCAN single point with band energies (16 atoms, 36 k-points, bands at 4 k-points): 7 s on 4 vCPUs (AMD EPYC).", "Together these used 9.5 vCPU-minutes."]}}